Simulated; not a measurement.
{"formula": "LaS", "space_group": "Fm-3m", "property": "the elastic constants, and the bulk, shear and Young's moduli", "method": {"name": "small strains, starting from the crystal as relaxed in vdW-DF-cx", "program": "VASP 6.6.1", "run_in": "vdW-DF-cx", "as_run": ["VASP strained the relaxed crystal, in vdW-DF-cx."], "in_general": "The cell is strained slightly along each independent direction, its atoms are relaxed, and the elastic constants are read from the stresses, in the ground state's own method and magnetic order. The moduli are Hill's means for a dense polycrystal at 0 K. They say how a perfect crystal gives at first, and nothing of when it yields or breaks. Our DFT code, VASP or ABINIT gives the forces and stresses, and our own scripts fit the constants to them. Outside our DFT code they also relax the atoms, and they correct VASP's stress for its cutoff."}, "notes": ["VASP strained the relaxed crystal, in vdW-DF-cx."], "caution": "Some of these results are doubtful; see the notes after them.", "values": {"bulk_modulus_in_GPa": 89, "shear_modulus_in_GPa": 42, "Young's_modulus_in_GPa": 109}, "structure": {"cell": {"a": 5.819}, "sites": [["La", "4a", 0, 0, 0], ["S", "4b", 0.5, 0.5, 0.5]], "relaxed_in": "vdW-DF-cx", "starting_structure": "a measured one from the Crystallography Open Database"}, "notes_on_the_results": {"notes": ["Elastic constants in GPa (atoms relaxed under strains of about 2%): C₁₁ = 222, C₁₂ = 23.0, C₄₄ = 21.7.", "A polycrystal, by Hill's mean: bulk modulus 89.3 GPa, shear modulus 42.2 GPa, Young's modulus 109 GPa, Poisson's ratio 0.30. The crystal is so anisotropic that the mean is only a rough guide, since Reuss's and Voigt's bounds put the shear modulus between 31.5 and 52.8 GPa."]}, "run_times": {"this_calculation": ["The learned potential PET-OMat, finite-difference Hessian to precondition DFT's relaxation, 2 runs (2 atoms): 1 s each on 4 vCPUs (AMD EPYC).", "VASP, vdW-DF-cx relaxation in a fixed cell for the elastic constants, 2 runs (2 atoms, 20×20×20 k-mesh, 1 step): 92 to 97 s each on 16 vCPUs.", "Together these used 51 vCPU-minutes."]}}